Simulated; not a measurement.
{"formula": "AlSiTe", "space_group": "R-3m", "property": "effective masses", "method": {"name": "r²SCAN+rVV10 without spin–orbit coupling or phonons, as the bare bands' conductivity masses, averaged over each edge's carriers at 300 K", "program": "The DFT code and BoltzTraP2 26.3.1", "known_error": "In our tests against HSE06 with spin–orbit coupling, r²SCAN's mean masses were 8% off for the electrons of 12 semiconductors and 13% off for the holes of nine, which were mostly too light."}, "notes": ["A carrier's mass is the harmonic mean over directions.", "The distance to the next band is the least at one k-point, among the states within 0.1 eV of the edge.", "Spin–orbit coupling on its heavy atoms can change the masses markedly.", "Coordinates of k are in the reciprocal axes of the conventional cell.", "The remaining notes are on the crystal's structure and ground state.", "Without spin–orbit coupling, a narrow gap in r²SCAN+rVV10 of a compound of Sb, Te, Hg or Tl can be too wide as well as too narrow."], "values": {"electron_mass_mₑ": 0.69, "electron_masses_by_direction_mₑ": {"in the ab plane": 0.66, "along c": 0.78}, "electron_density_of_states_mass_mₑ": 2.2, "effective_density_of_conduction_states_at_300_K_per_cm3": 8.4e+19, "conduction_bottom_at": "near k = (0, 0.48, 1.3)", "distance_to_the_next_conduction_band_eV": 0.04, "hole_mass_mₑ": 0.38, "hole_masses_by_direction_mₑ": {"in the ab plane": 1.1, "along c": 0.16}, "hole_density_of_states_mass_mₑ": 0.59, "effective_density_of_valence_states_at_300_K_per_cm3": 1.2e+19, "valence_top_at": "zone-boundary point k = (0, 0, 1.5)", "distance_to_the_next_valence_band_eV": 0.84}, "structure": {"cell": {"a": 3.993, "c": 35.346}, "sites": [["Al", "6c", 0, 0, 0.2458], ["Si", "6c", 0, 0, 0.177], ["Te", "6c", 0, 0, 0.3842]], "relaxed_in": "r²SCAN+rVV10", "starting_structure": "a calculated one, made by putting other elements into a structure from the Materials Project or the Crystallography Open Database and relaxing it with the learned potential PET-OMat"}, "ground_state": {"method": "r²SCAN+rVV10", "program": "dft", "energy_above_hull_meV_per_atom": 0, "magnetic_order": "none"}, "run_times": {"this_property": ["r²SCAN+rVV10 single point with band energies, 2 runs (6 atoms, 100 k-points): 9 s (bands at 1 k-point) and 11 s (bands at 49 k-points) on 4 vCPUs (AMD EPYC).", "r²SCAN+rVV10 single point with band energies, 5 runs (6 atoms, 100 k-points): from 7 s (bands at 320 k-points) to 9 s (bands at 268 k-points) on 16 vCPUs (AMD EPYC), summing to 40 s.", "BoltzTraP2, band interpolation and Boltzmann transport (6 atoms, 4 bands, 775 irreducible k-points): 27 s on 4 vCPUs (Intel Xeon).", "Together these used 14 vCPU-minutes."]}}